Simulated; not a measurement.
{"formula": "Na2AcPuO6", "space_group": "P2_1/c", "property": "refractive index and optical absorption", "method": {"name": "r²SCAN by independent particles, moved to HSE06's gap, without excitons, local fields, phonons or spin–orbit coupling", "program": "dft", "known_error": "We have no test on magnets, and in our tests on 54 other crystals with direct gaps over 1.2 eV, it missed the refractive index measured below the gap by 3% on average."}, "notes": ["In a magnet one shift for all transitions is crude, and those within an ion's own shell, which colour many such crystals, are missing. With Pu, spin–orbit coupling could lower the edge by anything from almost nothing to about 1.2 eV, and no value from this spectrum is corrected for that. If p, d or f levels of Pu form a band edge, spin–orbit coupling mixes them, which can brighten a weak or forbidden transition, though not one that parity forbids. r²SCAN misplaces the f levels of Pu, so the transitions from or to them are unreliable.", "Spin–orbit coupling, which is left out, splits a partly filled f shell, and may change the gap and this spectrum markedly.", "The onsets share the error of HSE06's gap. We have no test on such magnets, and in our tests on four magnetic dioxides of actinides HSE06 missed the measured gap by 0.3 eV on average.", "The remaining notes are on the crystal's structure and ground state.", "A partly filled 5f shell has several states in r²SCAN, and a calculation can end in one that is up to 0.1 eV per atom above the lowest, with another gap and another ranking of the magnetic orders.", "r²SCAN puts the filled 5f levels of plutonium too high and the empty ones too low, so the real gap may be much wider than r²SCAN's, as it was by 1.5 to 2 eV in our tests of three dioxides.", "With spin–orbit coupling a gap in r²SCAN is usually too narrow, so it needn't be nearer the real one than the gap without.", "r²SCAN can choose the wrong magnetic order, or give one to a crystal that really has none."], "caution": "The crystal's structure or ground state is in some doubt; see the notes after the results.", "values": {"refractive_index_at_long_wavelengths": 2.11, "electronic_permittivity": 4.43, "refractive_index_at_589_nm": 2.21, "refractive_index_at_589_nm_by_polarisation": {"at 20° from c": 2.2, "at 54° from a": 2.21, "along b": 2.22}, "birefringence_at_long_wavelengths": 0.016, "birefringence_at_589_nm": 0.02, "abbe_number": 12, "onset_of_direct_absorption_at_1_per_μm_eV": 3.39, "onset_above_band_gap_eV": 0.08, "onset_of_direct_absorption_at_10_per_μm_eV": 3.48, "direct_absorption_at_589_nm_per_μm": 0, "efficiency_of_an_ideal_solar_cell_0.5_μm_thick_by_direct_absorption_percent": 1.7}, "structure": {"cell": {"a": 5.8, "b": 6.097, "c": 10.201, "beta": 124.34}, "sites": [["Na", "4e", 0.2315, 0.0389, 0.7329], ["Ac", "2a", 0, 0, 0], ["Pu", "2d", 0.5, 0, 0.5], ["O", "4e", 0.1658, 0.1578, 0.4583], ["O", "4e", 0.2672, 0.7253, 0.4177], ["O", "4e", 0.3944, 0.0793, 0.2805]], "relaxed_in": "r²SCAN", "starting_structure": "a calculated one from the Alexandria database"}, "ground_state": {"method": "r²SCAN", "program": "dft", "energy_above_hull_meV_per_atom": 28, "magnetic_order": "antiferromagnetic"}, "notes_on_the_results": {"notes": ["Every transition is moved up by 1.18 eV, which makes the least direct gap 3.32 eV, as in HSE06. That is also its band gap, to within 0.02 eV.", "The transition across r²SCAN's least direct gap is forbidden or nearly so: its Kane energy 2|p|²/m is under 0.01 eV. The first transition at that point whose mean Kane energy is 1 eV or more lies 2.51 eV higher.", "The polarisations' onsets lie close together: their spread, from where one reaches 1 per μm to where all do, is 0.04 eV.", "Up to 10 eV, the mean ε₂, smoothed by 0.1 eV, has peaks of 4.9 at 3.9 eV, 2.2 at 5.2 eV, 6.4 at 6.1 eV and 3.3 at 8.4 eV.", "The remaining notes are on the crystal's structure and ground state.", "The ground state's moments on plutonium are the spins alone, without the orbital moments that spin–orbit coupling brings. The real moments on plutonium, and their order, may be quite different, or they may vanish.", "The ground state's band edges weren't searched for again with spin–orbit coupling, so its gap with that may be too wide."]}, "run_times": {"this_property": ["HSE06 single point with band energies, 2 runs (40 atoms, 9 k-points, bands at 1 k-point, spin-polarised): 7.7 to 11 min each on 32 vCPUs (Intel Xeon).", "PBEsol+U single point, 2 runs (40 atoms, 9 k-points, spin-polarised): 42 to 62 s each on 4 vCPUs (Intel Xeon).", "PBEsol+U search for the lowest filling of the orbitals (40 atoms, 9 k-points, spin-polarised, light settings): 2.4 min on 4 vCPUs (Intel Xeon).", "r²SCAN single point with independent-particle optics, 2 runs (40 atoms, 72 k-points, spin-polarised): 3.1 min (1 k-point for the optics, 154 empty bands) and 2.0 h (221 empty bands, k·p interpolation between the k-points) on 16 vCPUs (Intel Xeon).", "Together these used 44 vCPU-hours."]}}